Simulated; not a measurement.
{"formula": "BaCdSb2", "space_group": "I4/mmm", "property": "orbital make-up of the electronic states", "method": {"name": "r²SCAN+rVV10, with Löwdin's projections of the states", "program": "our DFT code", "known_error": "In our tests on 61 crystals, our DFT code and VASP agreed within 0.05 eV on a centre and 1 point on a share nine times in ten, but another choice of orbitals often changes a share by 10 to 60% of itself, and typically moves a centre by 0.1 eV, or by 0.3 for an early metal's d and 0.7 for a metal's p."}, "notes": ["Our DFT code projects the states on free atoms' orbitals, made orthogonal by Löwdin's method, and our own script averages over energy, so counts and shares are approximate.", "A shell's centre is the mean energy of the middle 80% of its filled states, over all its element's atoms, and its marks are the means around their 10% and 90% points. Its count includes its share of the bonds, so a formally empty shell has one too.", "In our tests against measurement (in arXiv:1505.05245 and arXiv:2007.11150), r²SCAN put the d states of Zn and Cd 1.6 to 3.2 eV too high.", "Energies are from the Fermi level, and states are counted down to −17 eV. A shell may have gaps between its marks, so its centre is a mean and needn't be a level. Weight in a distant band can pull a mark far out, and the centre too.", "Densities of states are of both spins, and are converged to about 5%, except beside narrow peaks and in dips. Those at the Fermi level are averaged over about 0.1 eV, so beside a steep edge they take in its tail.", "The rest of the states lies in shells that aren't named, such as most elements' outer s, or in no orbital, as between the atoms. Most metals' empty p shells aren't projected on, so their neighbours' counts and shares take in part of that weight.", "The empty d shell of Ba is projected on for the shares, and not for the counts.", "The d shell of Ba is wide enough to take in part of the neighbours' states, so its weight at the Fermi level can be too high.", "These states are calculated without spin–orbit coupling, which would split Ba 5p and Sb 5p.", "The remaining notes are on the crystal's structure and ground state.", "A real form can lie above another if it is made at high pressure or temperature. DFT can also misrank two forms, as r²SCAN puts rutile above anatase, and hcp Co above bcc."], "caution": "The crystal's structure or ground state is in some doubt; see the notes after the results.", "structure": {"cell": {"a": 4.553, "c": 24.508}, "sites": [["Ba", "4e", 0, 0, 0.1122], ["Cd", "4d", 0, 0.5, 0.25], ["Sb", "4c", 0, 0.5, 0], ["Sb", "4e", 0, 0, 0.3251]], "relaxed_in": "r²SCAN+rVV10", "starting_structure": "a calculated one from the Materials Project"}, "values": {"filled_shells": {"Ba 5p": {"electrons_per_atom": 6.0, "centre_eV": -13.58, "lower_mark_eV": -13.7, "upper_mark_eV": -13.1}, "Cd 4d": {"electrons_per_atom": 10.0, "centre_eV": -9.39, "lower_mark_eV": -10.1, "upper_mark_eV": -8.9}, "Sb 5s": {"electrons_per_atom": 1.8, "centre_eV": -8.94, "lower_mark_eV": -10.5, "upper_mark_eV": -5.5}, "Sb 5p": {"electrons_per_atom": 4.2, "centre_eV": -2.14, "lower_mark_eV": -5.3, "upper_mark_eV": -0.7}}, "states_at_the_fermi_level_per_eV_per_atom": 0.15, "mean_states_per_eV_per_atom_in_ranges_from_the_fermi_level": {"−1.5 to 0 eV": 0.59, "−0.3 to 0 eV": 0.26, "0 to 0.3 eV": 0.062, "0 to 1.5 eV": 0.15}, "shares_at_the_fermi_level_percent": {"Sb 5p": 65, "Ba 5d": 29, "Sb 5s": 3, "the rest": 3}, "states_at_the_fermi_level_per_eV_per_atom_of_its_element": {"Ba 5d": 0.18, "Cd 4d": 0.001, "Sb 5s": 0.008, "Sb 5p": 0.2}}, "ground_state": {"method": "r²SCAN+rVV10", "program": "our DFT code", "energy_above_hull_meV_per_atom": 16, "magnetic_order": "none"}, "notes_on_the_results": {"notes": ["Within 1.5 eV of the Fermi level the density of states, per eV and atom and averaged over about 0.1 eV, is highest (1.02) at −1.30 eV. It stays above half of that from −2.73 to −0.78 eV, which reaches beyond those 1.5 eV. Within 1.5 eV of the Fermi level it is lowest (0.054) at +0.10 eV.", "The remaining notes are on the crystal's structure and ground state.", "The crystal lies 16 meV per atom above another structure of this formula, one from our own calculations in space group Imm2."]}, "run_times": {"this_property": ["Our DFT code, r²SCAN+rVV10 single point with density of states, 2 runs (8 atoms, 8×8×8 k-mesh, 15×15×15 k-mesh for the density of states): 54 to 63 s each on 16 vCPUs (AMD EPYC).", "Of these, the runs added for the analysis of the shells (methods run: r²SCAN+rVV10) used 14 vCPU-minutes.", "Of these, the runs added for the analysis of the Fermi level (methods run: r²SCAN+rVV10) used 17 vCPU-minutes.", "A calculation may also rest on runs that weren't added for it."]}}